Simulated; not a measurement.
{"formula": "MgV2Rh3", "space_group": "P4/mmm", "property": "magnetic moments under pressure", "method": {"name": "r²SCAN, from cells of slightly less and more volume with the shape and atoms relaxed, at 0 K", "program": "dft", "known_error": "In our tests of r²SCAN on three strongly magnetic metals, the net moment's fall with pressure was within 12% of the measured one in two of them, but three times too small in YFe₂, and in 29 crystals whose d ln m/d ln V was 1 or more, another meta-GGA found no magnetic order in half, and typically differed by a factor of two in the rest."}, "notes": ["r²SCAN can give V, Cr or Mn moments that are too large, or that the real metal lacks, and may then make it far too soft. In one test, on ten metals in which a third or more of the atoms were of those elements and had at least 1 μB, three bulk moduli were 24 to 43% below the measured ones, and the rest within 18%.", "The remaining notes are on the crystal's structure and ground state.", "r²SCAN can give a metal moments that are too large, or that the real one lacks, and can choose the wrong order."], "structure": {"cell": {"a": 2.861, "c": 10.321}, "sites": [["Mg", "1a", 0, 0, 0], ["V", "2g", 0, 0, 0.3313], ["Rh", "1d", 0.5, 0.5, 0.5], ["Rh", "2h", 0.5, 0.5, 0.1804]], "relaxed_in": "r²SCAN", "starting_structure": "a calculated one from the Alexandria database"}, "values": {"log_moment_slope_with_log_volume": 2.03, "hydrostatic_bulk_modulus_GPa": 173}, "ground_state": {"method": "r²SCAN", "program": "dft", "energy_above_hull_meV_per_atom": 38, "magnetic_order": "antiferromagnetic"}, "notes_on_the_results": {"notes": ["With 2% less and more volume (steps of 0.02 in ln V), and the shape and atoms relaxed, in the same magnetic order, the pressure changes by +3.66 and −3.27 GPa, which is a bulk modulus of 173 GPa. Each 1% of volume changes a by 0.29% and c by 0.42%.", "The integral of the spin density's size, which is 0.42 μB per atom, changes by −4.20% when squeezed and by +3.92% when stretched, so d ln m/d ln V is 2.03."]}, "run_times": {"this_property": ["r²SCAN relaxation in a fixed cell, 5 runs (12 atoms, 576 k-points, spin-polarised): from 22 s (1 step) to 51 s (4 steps) on 16 vCPUs (AMD EPYC), summing to 2.9 min."]}}